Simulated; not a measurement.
{"formula": "LaNbSi", "space_group": "I4/mmm", "property": "a calculation that gave no result", "of": {"calculation": "magnetocrystalline anisotropy", "settings": {"functional": "r2SCAN", "self-consistent": false}}, "method": {"name": "magnetocrystalline anisotropy, for the crystal as relaxed in r²SCAN", "program": "dft"}, "caution": "The crystal's structure or ground state is in some doubt; see the notes after the results.", "structure": {"cell": {"a": 4.054, "c": 16.979}, "sites": [["La", "4e", 0, 0, 0.1745], ["Nb", "4c", 0, 0.5, 0], ["Si", "4e", 0, 0, 0.3912]], "relaxed_in": "r²SCAN", "starting_structure": "a calculated one from the Alexandria database"}, "ground_state": {"method": "r²SCAN", "program": "dft", "energy_above_hull_meV_per_atom": 67, "magnetic_order": "antiferromagnetic"}, "notes_on_the_results": {"notes": ["The anisotropy is not settled, since the spins' response to spin–orbit coupling could not be solved.", "The remaining notes are on the crystal's structure and ground state.", "Another structure of this formula, one from Alexandria in space group P4/nmm, lies 42 meV per atom below the crystal.", "Only some starts reach its moments, and DFT often gives such a metal moments that the real one lacks, so this one's may not be real.", "In its magnetic order, a distortion strains the crystal by up to 0.5%, which is averaged out in the structure that is given."]}, "run_times": {"this_calculation": ["r²SCAN single point with force-theorem magnetic anisotropy, stopped by an error, 2 runs (12 atoms, 135 k-points, spin-polarised): 73 s to 2.1 min each on 16 vCPUs."]}}